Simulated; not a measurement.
{"formula": "Mg(NH3)2Cl2", "space_group": "C2/m", "property": "point defect", "of": {"defect": "S on Cl's site"}, "method": {"name": "r²SCAN+rVV10 supercell at one k-point, searched from several starting structures in PBEsol, corrected for its size, and set against HSE06's band edges", "program": "VASP 6.6.1, with our DFT code for the band edges and the permittivity, and pydefect 0.10.1 for the correction", "known_error": "Twenty-four acceptors' levels were 0.26 eV from measured ones on average, and mostly too deep; formation energies were 0.5 eV off for Schottky and Frenkel pairs, nearly all in halides, and a like calculation of neutral oxygen vacancies was 0.8 eV off."}, "notes": ["Charges from +3 to −1 were calculated, in a supercell of 88 atoms whose images lie 10.9 Å apart. There, at one mean-value k-point, away from Γ, VASP relaxed 16 defect structures with PBEsol, and then, with r²SCAN+rVV10, the best at each charge that the defect held. A relaxation stops, often at its first step in the second functional, once it is predicted to gain under 4 meV more in the first or 8 meV in the second, and that gain is counted. One that runs out of steps may have up to 50 meV left. The size correction (after Kumagai and Oba) uses a static permittivity of 4.0 to 5.5 by axis.", "Only the nearest neighbours are listed, so longer bonds may be left out.", "The remaining notes are on the crystal's structure and ground state.", "The gap in r²SCAN+rVV10 is typically 20 to 30% too narrow, by our tests."], "caution": "Some of these results are doubtful; see the notes after them.", "values": {"stable_charges": null, "transition_levels": null, "formation_energy_with_fermi_level_at_valence_band_top_eV": null, "formation_energy_with_fermi_level_in_mid_gap_eV": null}, "structure": {"cell": {"a": 8.066, "b": 8.049, "c": 3.724, "beta": 90.97}, "sites": [["Mg", "2a", 0, 0, 0], ["N", "4i", 0.2654, 0, 0.0079], ["H", "4i", 0.316, 0, 0.7599], ["H", "8j", 0.1851, 0.3989, 0.8645], ["Cl", "4h", 0, 0.2162, 0.5]], "relaxed_in": "r²SCAN+rVV10", "starting_structure": "a calculated one from the Materials Project"}, "ground_state": {"method": "r²SCAN+rVV10", "program": "our DFT code", "energy_above_hull_meV_per_atom": 0, "magnetic_order": "none"}, "notes_on_the_results": {"notes": ["The perfect crystal gains by a distortion that a defect or a carrier set off in another calculation, so it is probably unstable at 0 K, and these numbers are for the undistorted form.", "The band edges are HSE06's, by our DFT code, 6.4 eV apart. Aligned by the mean electrostatic potential, HSE06's valence-band top lies 0.62 eV below r²SCAN+rVV10's, and its conduction-band bottom 0.26 eV above r²SCAN+rVV10's, whose gap is 5.49 eV with the supercell's settings. Unless it is said below, a deep level stays put while those edges move, so its depth changes by that edge's shift.", "The defect's levels aren't settled, since at a charge of +3 a run didn't finish or didn't settle.", "The study goes on without counting those runs of the defect, so none of the numbers below is settled. That leaves no calculated state at a charge of +3, though one there may be stable. It may lie far lower, so any formation energy below may be far too high, and any charge beyond those that were calculated is a guess. As the Fermi level rises through the gap, the defect's charge goes from +1 to 0, then −1. (+1/0) lies 1.07 eV above the valence-band top and 5.30 eV below the conduction-band bottom. (0/−1) lies 2.90 eV above the valence-band top and 3.47 eV below the conduction-band bottom. A missing state could only deepen the acceptor level.", "At a charge of −1, it has 4 H at 2.33 to 2.39 Å and 2 Mg at 2.43 Å, where Cl had 4 H at 2.48 to 2.90 Å and 2 Mg at 2.55 Å. At a charge of 0, with one unpaired electron and 89% of the atoms' spin on one S, it has 5 H at 2.55 to 3.10 Å and 2 Mg at 2.57 Å, where Cl had 5 H at 2.48 to 3.04 Å and 2 Mg at 2.55 Å. At a charge of +1, it has 1 Cl at 2.09 Å and 2 Mg at 2.56 Å, where Cl had 4 H at 2.48 to 2.90 Å and 2 Mg at 2.55 Å (of which 4 H are now 2.89 to 3.52 Å away), and lies 0.7 Å off the site.", "Formation energy, not settled: 1.48 eV with the Fermi level in mid-gap (0.69 eV at the valence-band top and −1.71 eV at the conduction-band bottom), with chemical potentials, counted from the elements at 0 K, of −0.55 eV for S and −1.92 eV for Cl, in equilibrium with N₂ gas at 1000 K and 1 bar, solid MgCl₂ from the Materials Project, solid NH₄Cl from the Materials Project and solid MgS from the Materials Project. By these energies the crystal can't form from Cl₂, H₂ and N₂ at 1000 K and 1 bar (−1.20 eV for Cl, −0.71 eV for H and −1.03 eV for N), so the growth that needs the least of those gases is taken, whether or not it is the best. Where the energy is below zero, the defect would form until it had moved the Fermi level.", "At a charge of 0 the defect can capture an electron from the conduction-band bottom, which frees 3.47 eV. Its luminescence isn't settled, since its levels aren't, so these numbers are only for information. The atoms then move, by 3.0 amu^½ Å in mass-weighted distance, and give 0.97 eV to phonons, so the emission peaks at 2.50 eV. Of that relaxation, 0.38 eV is the correction for the cell's size, mostly for the ions' polarisation beyond it. The motion and its forces are only those within the cell. By the forces that set off that motion, the phonons' mean energy is 81 meV, and so the Huang–Rhys factor is 12. That makes the band 0.66 eV wide at half its height in the cold, and 0.69 eV at 300 K. The two states' parabolas cross 1.6 eV up, which is the classical barrier to capture without light. Any error in HSE06's gap passes into these energies.", "At a charge of +3 at least one starting structure didn't settle, or rearranged the whole cell, and is left out.", "The remaining notes are on the crystal's structure and ground state.", "The crystal's relaxation began in space group C2 with 11 atoms in the primitive cell, and ended within 0.03 Å of the higher symmetry of space group C2/m."]}, "run_times": {"this_property": ["Our DFT code, r²SCAN single point, 2 runs (11 atoms): 6 s (72 k-points) and 12 s (320 k-points) on 4 vCPUs (Intel Xeon).", "Our DFT code, r²SCAN single point with band energies, 3 runs (11 atoms): from 7 s (72 k-points, bands at 5 k-points) to 11 s (72 k-points, bands at 151 k-points) on 4 vCPUs (Intel Xeon), summing to 27 s.", "Our DFT code, HSE06 single point (11 atoms, 54 k-points): 15 s on 16 vCPUs (Intel Xeon).", "Our DFT code, r²SCAN DFPT Γ-point phonons, permittivity and Born charges with their ground state (11 atoms, 72 k-points, further k-points of its own for the field's response): 19 s on 16 vCPUs (Intel Xeon).", "pydefect, finite-size charge corrections, 18 runs: 2 to 4 s each on 4 vCPUs, summing to 42 s.", "Its runs, timed or not, include those on the perfect crystal, and any on an element, but not those behind its hull of competing phases."]}}